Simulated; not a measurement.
{"formula": "C8H8N4O2", "space_group": "P-1", "property": "Bader charges", "method": {"name": "r²SCAN+rVV10, with Bader's analysis of the density", "program": "our DFT code", "known_error": "In our tests on over 100 crystals, our DFT code's and VASP's mean charges of an element differed by 0.01 e in the median, and by about 0.3 e at most, in perchlorates, where our DFT code's match a calculation with all the electrons."}, "notes": ["Sites are numbered by element in the order of the structure's list, and are given only where an element's atoms differ by 0.05 e or more.", "A Bader charge is not an oxidation state: in a salt it's usually smaller, and in an alloy it also counts how the atoms share the space.", "Our own script averages the atoms' charges, and gives any maximum of the density on a bond between two like atoms of a non-metal or metalloid to those atoms.", "The remaining notes are on the crystal's structure and ground state.", "In a crystal of molecules, the gap in r²SCAN+rVV10 was typically 35 to 45% narrower than by G₀W₀ in our tests."], "values": {"mean_charges_e": {"C": 0.43, "H": 0.3, "O": -1.27, "N": -0.82}, "charges_of_unlike_sites_e": {"C1": 0.52, "C2": 0.02, "C3": -0.03, "C4": -0.02, "C5": 1.05, "C6": 1.94, "C7": -0.03, "C8": -0.01, "H1": 0.66, "H2": 0.44, "H3": 0.43, "H4": 0.07, "H5": 0.1, "H6": 0.08, "H7": 0.06, "H8": 0.54, "N1": -0.92, "N2": -0.71, "N3": -0.75, "N4": -0.92}, "mean_basin_volumes_Å3": {"C": 8.8, "H": 4.4, "O": 16.1, "N": 13.1}}, "structure": {"cell": {"a": 6.483, "b": 7, "c": 9.654, "alpha": 105.18, "beta": 101.38, "gamma": 108.43}, "sites": [["C", "2i", 0.0854, 0.0242, 0.2931], ["C", "2i", 0.0634, 0.2667, 0.0024], ["C", "2i", 0.1482, 0.0845, 0.7833], ["C", "2i", 0.1703, 0.8421, 0.0762], ["C", "2i", 0.1565, 0.418, 0.1567], ["C", "2i", 0.1986, 0.6306, 0.3872], ["C", "2i", 0.2202, 0.2269, 0.9294], ["C", "2i", 0.2435, 0.9854, 0.2225], ["H", "2i", 0.0394, 0.2047, 0.4672], ["H", "2i", 0.2251, 0.6361, 0.6828], ["H", "2i", 0.2535, 0.477, 0.78], ["H", "2i", 0.2712, 0.0551, 0.7282], ["H", "2i", 0.2941, 0.8162, 0.0212], ["H", "2i", 0.4012, 0.3091, 0.9888], ["H", "2i", 0.4244, 0.0717, 0.2826], ["H", "2i", 0.4416, 0.2699, 0.5576], ["O", "2i", 0.1641, 0.1692, 0.4348], ["O", "2i", 0.1631, 0.725, 0.5032], ["N", "2i", 0.0397, 0.4829, 0.2528], ["N", "2i", 0.1958, 0.5946, 0.773], ["N", "2i", 0.3772, 0.5172, 0.2246], ["N", "2i", 0.3998, 0.646, 0.3646]], "relaxed_in": "r²SCAN+rVV10", "starting_structure": "a measured one from the Crystallography Open Database"}, "ground_state": {"method": "r²SCAN+rVV10", "program": "our DFT code", "energy_above_hull_meV_per_atom": 235, "magnetic_order": "none"}, "notes_on_the_results": {"notes": ["The remaining notes are on the crystal's structure and ground state.", "Its volume ends 6% smaller than in the measured structure from which it began. The calculation leaves out thermal and zero-point expansion."]}, "run_times": {"this_property": ["Our DFT code, r²SCAN+rVV10 single point with Bader charges (44 atoms, 120 k-points): 29 s on 16 vCPUs (AMD EPYC)."]}}